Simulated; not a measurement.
{"formula": "CsCrUO6", "space_group": "P2_1/c", "property": "refractive index and optical absorption", "method": {"name": "r²SCAN+U by independent particles, moved to HSE06's gap, without excitons, local fields, phonons or spin–orbit coupling", "program": "dft", "known_error": "We have no test on magnets, and in our tests on 54 other crystals with direct gaps over 1.2 eV, it missed the refractive index measured below the gap by 3% on average."}, "notes": ["Spin–orbit coupling, which is left out, narrows the band gap by an estimated 0.18 eV, and may move the onsets by as much.", "The onsets share the error of HSE06's gap. In our tests on 44 magnetic insulators of 3d metals, HSE06 missed the measured gap, mostly an edge of absorption, by 0.7 eV on average, and was usually too wide.", "Coordinates of k are in the reciprocal axes of the conventional cell.", "The remaining notes are on the crystal's structure and ground state.", "In our tests on oxides, the gap in r²SCAN with a U missed measured ones by 0.5 eV on average, and was about as often too wide as too narrow.", "With spin–orbit coupling a gap in r²SCAN+U is usually too narrow, so it needn't be nearer the real one than the gap without.", "r²SCAN+U can choose the wrong magnetic order, or give one to a crystal that really has none."], "caution": "The crystal's structure or ground state is in some doubt; see the notes after the results.", "structure": {"cell": {"a": 7.405, "b": 8.36, "c": 10.562, "beta": 106.36}, "sites": [["Cs", "4e", 0.0398, 0.2357, 0.3672], ["Cr", "4e", 0.3941, 0.6431, 0.9431], ["U", "4e", 0.4883, 0.0177, 0.1777], ["O", "4e", 0.1758, 0.6329, 0.9277], ["O", "4e", 0.2376, 0.0555, 0.1206], ["O", "4e", 0.2623, 0.0213, 0.7602], ["O", "4e", 0.4293, 0.7105, 0.7878], ["O", "4e", 0.4651, 0.0594, 0.3956], ["O", "4e", 0.4749, 0.6592, 0.5068]], "relaxed_in": "r²SCAN+U (U = 1 eV on Cr and 1 eV on uranium)", "starting_structure": "a measured one from the Crystallography Open Database"}, "values": {"refractive_index_at_long_wavelengths": 1.93, "electronic_permittivity": 3.73, "refractive_index_at_589_nm": 1.99, "refractive_index_at_589_nm_by_polarisation": {"at 6° from c": 1.95, "along b": 1.98, "nearly perpendicular to the bc plane": 2.04}, "birefringence_at_long_wavelengths": 0.102, "birefringence_at_589_nm": 0.089, "abbe_number": 21, "onset_of_direct_absorption_at_1_per_μm_eV": 3.5, "onset_above_band_gap_eV": 0.0, "onset_of_direct_absorption_at_10_per_μm_eV": 4.49, "direct_absorption_at_589_nm_per_μm": 0, "efficiency_of_an_ideal_solar_cell_0.5_μm_thick_by_direct_absorption_percent": 1.2}, "ground_state": {"method": "r²SCAN+U", "program": "dft", "energy_above_hull_meV_per_atom": 0, "magnetic_order": "antiferromagnetic"}, "notes_on_the_results": {"notes": ["Every transition is moved up by 1.57 eV, which makes the least direct gap 3.50 eV, as in HSE06. That is also its band gap.", "The transition across r²SCAN+U's least direct gap, at the zone-boundary point k = (0.5, 0.5, −0.5), is weak: its Kane energy 2|p|²/m is 0.03 eV, as a mean over polarisations. The first transition at that point whose mean Kane energy is 1 eV or more lies 2.94 eV higher.", "The polarisations' onsets lie close together: their spread, from where one reaches 1 per μm to where all do, is 0.03 eV.", "Up to 11 eV, the mean ε₂, smoothed, has peaks of 0.68 at 3.8 eV, 3.0 at 5.2 eV and 3.5 at 8.8 eV.", "In a magnet one shift for all transitions is crude, and those within an ion's own shell, which colour many such crystals, are missing. If p, d or f levels of uranium form a band edge, spin–orbit coupling mixes them, which can brighten a weak or forbidden transition, though not one that parity forbids. r²SCAN+U misplaces the f levels of uranium, so the transitions from or to them are unreliable.", "A uranyl group also absorbs light from about 2.5 eV (Skrodzki et al., 2018, Sci. Rep. 8, 11629), by an excitation within the group, which a band gap leaves out.", "The remaining notes are on the crystal's structure and ground state.", "The ground state's band edges weren't searched for again with spin–orbit coupling, so its gap with that may be too wide."]}, "run_times": {"this_property": ["HSE06 single point with band energies (36 atoms, 12 k-points, bands at 8 k-points, spin-polarised): 29 min on 16 vCPUs (AMD EPYC).", "r²SCAN+U single point with independent-particle optics, 2 runs (36 atoms, 60 k-points, spin-polarised): 2.9 min (1 k-point for the optics, 123 empty bands) and 2.3 h (193 empty bands) on 16 vCPUs (AMD EPYC).", "Together these used 45 vCPU-hours."]}}